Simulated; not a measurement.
{"formula": "TlAgI2", "space_group": "I4/mcm", "property": "effective masses", "method": {"name": "r²SCAN+rVV10 without spin–orbit coupling or phonons, as the bare bands' conductivity masses, averaged over each edge's carriers at 300 K", "program": "The DFT code and BoltzTraP2 26.3.1", "known_error": "Without spin–orbit coupling, masses in compounds of Tl, Pb, Bi, Po or At can be far off, and in our tests on two lead chalcogenides were about four times the measured ones or more."}, "notes": ["A carrier's mass is the harmonic mean over directions.", "The distance to the next band is the least at one k-point, among the states within 0.1 eV of the edge.", "A density-of-states mass gives the effective density of states at 300 K, and can lie under the conductivity mass where a band isn't parabolic.", "Spin–orbit coupling on its heavy atoms can change the masses markedly.", "Coordinates of k are in the reciprocal axes of the conventional cell.", "The remaining notes are on the crystal's structure and ground state.", "r²SCAN+rVV10 puts Cu's and Ag's filled d levels too high, so such a compound's gap is typically 1 to 2 eV too narrow, and can close.", "With spin–orbit coupling a gap in r²SCAN+rVV10 is usually too narrow, so it needn't be nearer the real one than the gap without."], "caution": "The crystal's structure or ground state is in some doubt; see the notes after the results.", "values": {"electron_mass_mₑ": 0.45, "electron_masses_by_direction_mₑ": {"in the ab plane": 0.57, "along c": 0.32}, "electron_density_of_states_mass_mₑ": 0.46, "effective_density_of_conduction_states_at_300_K_per_cm3": 7.8e+18, "conduction_bottom_at": "zone-boundary point k = (1, 0, 0)", "distance_to_the_next_conduction_band_eV": 1.21, "hole_mass_mₑ": 0.84, "hole_masses_by_direction_mₑ": {"in the ab plane": 1.0, "along c": 0.62}, "hole_density_of_states_mass_mₑ": 0.74, "effective_density_of_valence_states_at_300_K_per_cm3": 1.6e+19, "valence_top_at": "zone-boundary point k = (1, 0, 0)", "distance_to_the_next_valence_band_eV": 0.31}, "structure": {"cell": {"a": 8.285, "c": 7.673}, "sites": [["Tl", "4a", 0, 0, 0.25], ["Ag", "4b", 0, 0.5, 0.25], ["I", "8h", 0.1821, 0.6821, 0]], "relaxed_in": "r²SCAN+rVV10", "starting_structure": "a measured one from the Crystallography Open Database"}, "ground_state": {"method": "r²SCAN+rVV10", "program": "dft", "energy_above_hull_meV_per_atom": 0, "magnetic_order": "none"}, "notes_on_the_results": {"notes": ["The remaining notes are on the crystal's structure and ground state.", "Learned potentials relaxed some other structures of this formula and put them higher, and DFT didn't calculate them, so one may still be lower."]}, "run_times": {"this_property": ["r²SCAN+rVV10 single point with band energies, 2 runs (8 atoms, 32 k-points): 8 s (bands at 35 k-points) and 12 s (bands at 27 k-points) on 4 vCPUs (AMD EPYC).", "r²SCAN+rVV10 single point with band energies, 4 runs (8 atoms, 32 k-points): from 8 s (bands at 119 k-points) to 12 s (bands at 118 k-points) on 16 vCPUs (AMD EPYC), summing to 41 s.", "BoltzTraP2, band interpolation and Boltzmann transport (8 atoms, 4 bands, 271 irreducible k-points): 7 s on 4 vCPUs (Intel Xeon).", "Together these used 13 vCPU-minutes."]}}